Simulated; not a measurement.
{"step": "COH* → OH* + C*", "face": "HfN(100)", "about": "Part of a network of reactions for the thermal atomic layer deposition of HfN on itself. The slab was cut from the crystal at rev-vdW-DF2's lattice (a = 4.529 Å), and is 6.9 Å thick, with its lowest 50% of atoms held and Hf and N outermost. In rev-vdW-DF2 it had the lowest surface energy of 6 endings with the film's own formula, of 6 low-index faces that aren't polar, each in its smallest cell. In rev-vdW-DF2's tests of this slab with Cl, CO and an adatom, a finer k-mesh than the energies' moved an energy of adsorption by up to 0.02 eV (1.1%), a wider cell (where the site was the same) by 0.01 eV (0.6%), and more held layers by 0.07 eV (3.0%), where the percentages are of those energies' mean size. Its low work function can bring the program's warning of density in the vacuum, but 7.5 Å more vacuum moved the energies of NH₃, NH₂ and Br by at most 0.001 eV (0.1% of their binding). Vibrations are taken on a rigid slab, so by the reduced mass the stretch of a bond to one of its N, other than H's, can be a quarter or more too low.", "method": "Plane-wave PAW DFT in our DFT code. rev-vdW-DF2 made the structures and vibrations, from starts that learned potentials proposed, and r²SCAN+rVV10, optB88-vdW and RPBE are single points on those structures. optB88-vdW is close kin to rev-vdW-DF2, so their agreement shows little, and RPBE has no dispersion, so it binds large fragments too weakly. A star marks what is adsorbed. Each fragment is alone in its cell on a clean face, where a film that grows is crowded and rough. Energies are electronic, with no zero-point energy unless they say so. The slab is Hf40N40, with its lowest 40 atoms held, in a cell of 1.03 nm² by 22.5 Å, with a dipole correction. Its k-mesh is 2×2 shifted for structures and 3×3 for energies, which are extrapolated from a Gaussian smearing of 0.2 eV. Each energy had a search for lower electronic states. rev-vdW-DF2's also tested for a magnet, and the other methods have spin only where it found one. Wavenumbers are with the slab held still, so by the reduced mass the stretch of a bond to one of its atoms is too low, by up to about half where that atom is much the lighter. Reactants and products are each at their lowest found, and apart, from runs that aren't among those timed here. Atoms count as bonded within 1.22 times the sum of their covalent radii plus 0.1 Å, and hollows of different stacking aren't told apart.", "search": "The learned potential PET-MAD began 18 scans and 40 guesses with the bonds half made, and refined the lowest, which it also tried at 24 other places. Another learned potential climbed from 32 copies of the lowest tops. DFT tried 2 of the lowest paths, and a lower one may exist. Moves between sites and conformers are taken to be faster than the step. One calculator jumped between all these structures, which is the likely cause of any warning on its trajectory's energy.", "known_errors": ["Against 15 barriers of small molecules on Ru, Rh, Ir and NiAl, derived from measurements (three are those of functionals that match molecular beams, one of them RPBE), the mean absolute error was 0.41 eV (46% of the mean size) in rev-vdW-DF2, 0.50 (55%) in r²SCAN+rVV10, 0.35 (39%) in optB88-vdW and 0.16 (18%) in RPBE. On average rev-vdW-DF2 put the 7 from the gas 0.56 eV (77%) too low, the 5 splittings on the surface 0.29 eV (31%) too low and the 3 recombinations 0.28 eV (22%) too high. In rev-vdW-DF2, 29 differences between them of over 0.2 eV (0.87 on average) were 58% off, and 86% had the right sign. So rev-vdW-DF2 missed our pass mark (0.2 eV and 25%, with differences under 50% off and 85% right in sign). RPBE met it. Trends between faces are barely tested. No measured case had a halogen, a precursor or a large ligand, or was on Mo or a silicide.", "A random 162 steps were searched again on PET-MAD alone, about three times as hard and from another seed. In rev-vdW-DF2 its top was over 0.1 eV lower (about 14% of a typical barrier) in 24, and that much higher in 11. Only 10 of the lower ones were converged saddles that lead to the products, and those were at most 0.5 eV lower.", "As a test of the program alone, VASP made r²SCAN+rVV10 single points on the same structures for 1099 steps of smaller fragments without spin. Its barriers differed from our DFT code's by a mean 0.004 eV (0.6% of their mean size), and by at most 0.03."], "outcome": "The top is a saddle that was converged on DFT's forces, with a negative curvature along its mode. DFT relaxations from its two sides gave the structures before and after it. Those could stop at 0.05 eV/Å, so either may be a shelf and no true minimum.", "top_above_the_reactants_eV": {"rev-vdW-DF2": 0.07, "r²SCAN+rVV10": 0.06, "optB88-vdW": 0.04, "RPBE": 0.06, "range": "0.03 eV, of values near zero (0.03 eV without RPBE)"}, "reaction_energy_eV": {"rev-vdW-DF2": -1.73, "r²SCAN+rVV10": -2.04, "optB88-vdW": -1.87, "RPBE": -1.94, "range": "0.31 eV, 16% of their mean size (0.31 eV without RPBE)", "signs": "agree"}, "rates": {"about": "By transition-state theory, at kT/h over the highest in free energy of the top and the two sides, with no tunnelling, diffusion or count of equivalent paths. Where two fragments meet, a constant is per site, and is to be multiplied by both coverages. The adsorbate's atoms vibrate harmonically on a rigid slab, with imaginary modes and those under 50 cm⁻¹ raised to that, which understates the entropy of what is loosely bound.", "°C": [200, 300, 400], "forward": {"rev-vdW-DF2_zero_point_change_to_the_top_eV": -0.04, "rev-vdW-DF2_prefactor_over_the_top_at_300_°C_per_s": "5.7e+12", "log10_rate_constant_per_s": {"rev-vdW-DF2": [12.4, 12.5, 12.6], "r²SCAN+rVV10": [12.5, 12.6, 12.6], "optB88-vdW": [12.7, 12.8, 12.8], "RPBE": [12.4, 12.5, 12.6], "range": [0.3, 0.3, 0.2], "range_without_RPBE": [0.3, 0.3, 0.2]}}, "backward": {"rev-vdW-DF2_zero_point_change_to_the_top_eV": 0.03, "rev-vdW-DF2_prefactor_over_the_top_at_300_°C_per_s": "6.9e+11", "log10_rate_constant_per_s": {"rev-vdW-DF2": [-7.6, -4.3, -1.9], "r²SCAN+rVV10": [-10.9, -6.9, -4.2], "optB88-vdW": [-8.7, -5.2, -2.7], "RPBE": [-9.9, -6.1, -3.5], "range": [3.3, 2.6, 2.3], "range_without_RPBE": [3.3, 2.6, 2.3]}}}, "in_rev-vdW-DF2": {"apart": {"COH*": "C to 2 Hf and 1 N; O to 1 Hf", "C*": "C to 4 Hf and 1 N", "OH*": "O to 1 Hf"}, "along_the_path": {"before": {"eV_against_the_top_on_the_structures_mesh": -0.06, "parting_C1–O2_Å": 1.56, "bonded": "C to 2 Hf and 1 N; O to 1 Hf"}, "top": {"eV_against_the_top_on_the_structures_mesh": 0.0, "parting_C1–O2_Å": 1.81, "bonded": "C to 2 Hf and 1 N; O to 1 Hf"}, "after": {"eV_against_the_top_on_the_structures_mesh": -1.66, "parting_C1–O2_Å": 3.21, "bonded": "C to 4 Hf and 1 N; O to 1 Hf"}}, "at_the_top": {"bonds_to_the_slab_Å": {"C1–N(s)": [1.4], "C1–Hf(s)": [2.29, 2.38], "O2–Hf(s)": [2.23]}, "own_bonds_Å": {"O2–H3": 0.97}, "bader_charge_e": -0.72, "bader_charges_e": {"C1": -0.17, "O2": -1.08, "H3": 0.54}, "work_function_eV": {"clean": 2.87, "with_it": 2.98}, "d_band_centre_of_the_bonded_atoms_when_clean_eV": 1.44, "largest_move_of_a_slab_atom_Å": 0.21, "wavenumbers_cm-1": "272i 134 325 367 396 508 708 822 3655", "structure_Å": "C1 0.00 0.00 1.11; O2 -1.09 1.21 1.91; H3 -1.44 0.70 2.67; Hf(s) -1.10 -1.63 -0.08; Hf(s) 2.01 -0.55 -0.05; N(s) -0.11 0.47 -0.21; Hf(s) -2.18 1.52 -0.02"}}, "run_times": ["a search for a fragment's poses with the learned potential PET-MAD (83 atoms): 223 s on 16 vCPUs (Intel Xeon).", "a search for a step's saddles with the learned potential PET-MAD (83 atoms): 322 s on 16 vCPUs (AMD EPYC).", "rev-vdW-DF2 search for a saddle and its ends in our DFT code, with the learned potential PET-MAD choosing the steps (83 atoms): 1,014 s on 16 vCPUs (Intel Xeon).", "rev-vdW-DF2 relaxation of a slab in our DFT code (80 atoms): 41 s on 16 vCPUs (AMD EPYC).", "rev-vdW-DF2 single point on a slab in our DFT code, with a search for lower electronic states, 3 runs (80 to 83 atoms): 29 to 584 s each on 16 vCPUs (AMD EPYC).", "r²SCAN+rVV10 single point on a slab in our DFT code, with a search for lower electronic states, 2 runs (80 to 83 atoms): 159 to 399 s each on 16 vCPUs (AMD EPYC, Intel Xeon).", "optB88-vdW single point on a slab in our DFT code, with a search for lower electronic states, 2 runs (80 to 83 atoms): 84 to 164 s each on 16 vCPUs (AMD EPYC, Intel Xeon).", "RPBE single point on a slab in our DFT code, with a search for lower electronic states, 2 runs (80 to 83 atoms): 51 to 60 s each on 16 vCPUs (AMD EPYC).", "searches for saddles and their ends with a learned potential, and not DFT (83 atoms): 13 s on one shared H100.", "rev-vdW-DF2 force constants of an adsorbate by finite differences in our DFT code (83 atoms): 435 s on 16 vCPUs (AMD EPYC)."]}